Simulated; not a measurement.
{"formula": "Y2VO4(AsO4)", "space_group": "I-4m2", "property": "piezoelectric response", "method": {"name": "r²SCAN, from the Berry phases and stresses of strained cells, the Born charges and the vibrations at Γ, at 0 K", "program": "dft", "known_error": "In our tests of r²SCAN on three crystals like wurtzite, d₃₃ was 2 to 20% from the measured one, and a soft crystal's coefficients, or those whose electrons' and atoms' parts largely cancel, can be much further off."}, "notes": ["The coefficients are the independent ones of one domain, in Voigt's notation, with x along a and y in the plane of a and b. e is for a held strain, and d for a free crystal. Both change sign in the inverted crystal.", "The remaining notes are on the crystal's structure and ground state.", "In our tests on thirteen oxides of pentavalent V, the gap in r²SCAN was from 13% narrower than the measured one to 30% wider, and more often wider."], "structure": {"cell": {"a": 7.099, "c": 6.291}, "sites": [["Y", "2a", 0, 0, 0], ["Y", "2c", 0, 0.5, 0.25], ["V", "2b", 0, 0, 0.5], ["As", "2d", 0, 0.5, 0.75], ["O", "8i", 0.1837, 0, 0.6747], ["O", "8i", 0.3187, 0, 0.0765]], "relaxed_in": "r²SCAN", "starting_structure": "a calculated one, made by putting other elements into a structure from the Materials Project or the Crystallography Open Database and relaxing it with the learned potential PET-OMat"}, "values": {"largest_longitudinal_e_C_per_m2": 0.07, "largest_longitudinal_d_pC_per_N": 0.8, "largest_shear_d_pC_per_N": 2.6, "size_of_hydrostatic_d_pC_per_N": 0.0, "largest_longitudinal_g_mV_m_per_N": 8.8, "largest_thickness_coupling_k2_percent": 0.0, "largest_shear_thickness_coupling_k2_percent": 0.5, "largest_clamped_film_e31f_C_per_m2": 0.2, "largest_harvesting_figure_GPa": 0.44, "e_C_per_m2": {"e15": -0.15, "e31": 0.11}, "d_pC_per_N": {"d15": -2.6, "d31": 0.5}, "elastic_constants_GPa": {"C11": 251, "C12": 45.0, "C13": 91.1, "C33": 326, "C44": 57.0, "C66": 18.5}}, "ground_state": {"method": "r²SCAN", "program": "dft", "energy_above_hull_meV_per_atom": 0, "magnetic_order": "none"}, "notes_on_the_results": {"notes": ["The longitudinal e is largest in size along (x, y, z) = (0.82, 0.00, 0.58), at −0.07 C/m². Of that, −0.16 comes from the electrons with the atoms held, and +0.09 from the atoms' shifts, to which the vibration at 837 cm⁻¹ (74% O and 21% V, by kinetic energy) gives +0.15.", "A plate's most nearly longitudinal thickness vibration has a coupling k² of under 0.1%, however the plate is cut. A shear thickness vibration's k² is up to 0.5%, with the normal along a. Its motion is along (x, y, z) = (0.00, 0.00, 1.00), with an e of 0.15 C/m² in size and a stiffness at zero field of 57.0 GPa. The static permittivity along that normal is 9.0.", "In a film that its substrate holds in the plane, the transverse coefficient e₃₁,f, which is the charge on its faces for a stretch in the plane, is up to 0.20 C/m² in size, with the film's normal along (x, y, z) = (0.86, 0.00, 0.52). With that normal, e₃₁,f is +0.20 C/m² for a stretch along (x, y, z) = (−0.52, 0.00, 0.86), against −0.02 for one across that. Of the +0.20, +0.19 comes from the electrons with the atoms held, and +0.01 from the atoms' shifts. The harvesting figure e₃₁,f²/ε is up to 0.44 GPa, with the normal along (x, y, z) = (0.87, 0.00, 0.48), where e₃₁,f is 0.19 C/m² in size and the film's relative permittivity is 9.8.", "In size, the largest longitudinal d is 0.8 pC/N, along (x, y, z) = (0.82, 0.00, 0.58). The largest voltage coefficient g of a plate with electrodes on its faces, which is d over the free crystal's permittivity, both along its normal, is 8.8 mV m/N, along (x, y, z) = (0.85, 0.00, 0.53). The largest shear coefficient of any cut is 2.6 pC/N in size, with the field along a, and the shear in a plane that contains the field. The crystal isn't polar, so an equal pressure on all sides gives no polarisation."]}, "run_times": {"this_property": ["r²SCAN DFPT Γ-point phonons, permittivity and Born charges with their ground state (12 atoms, 4×4×4 k-mesh, further k-points of its own for the field's response): 21 s on 16 vCPUs (AMD EPYC).", "r²SCAN single point with Berry-phase polarisation, 5 runs (12 atoms, 5×5×5 k-mesh): 10 to 17 s each on 4 vCPUs (AMD EPYC), summing to 69 s.", "Together these used 10 vCPU-minutes."]}}